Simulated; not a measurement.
{"formula": "CaCoOsO6", "space_group": "P312", "property": "refractive index and optical absorption", "method": {"name": "r²SCAN+U by independent particles, moved to HSE06's gap, without excitons, local fields, phonons or spin–orbit coupling", "program": "dft", "known_error": "In our test on pyrite, in which so large a shift was set by d levels, this method put the edge of absorption over 1 eV too high."}, "notes": ["Spin–orbit coupling, which is left out, may change the gap and this spectrum.", "The onsets share the error of HSE06's gap. In our one test on a magnet of a 4d or 5d metal HSE06's gap was about 2 eV wider than the measured one, and in 44 magnetic insulators of 3d metals it missed by 0.7 eV on average.", "The remaining notes are on the crystal's structure and ground state.", "The magnetic orders were compared without spin–orbit coupling, which is strong on Os, and can change which is lowest.", "r²SCAN+U can choose the wrong magnetic order, or give one to a crystal that really has none."], "caution": "Some of these results are doubtful; see the notes after them.", "structure": {"cell": {"a": 5.011, "c": 4.973}, "sites": [["Ca", "1a", 0, 0, 0], ["Co", "1d", "1/3", "2/3", 0.5], ["Os", "1f", "2/3", "1/3", 0.5], ["O", "6l", -0.0002, 0.3776, 0.7084]], "relaxed_in": "r²SCAN+U (U = 2.3 eV on Co)", "starting_structure": "a calculated one from the Alexandria database"}, "values": {"refractive_index_at_long_wavelengths": 2.61, "electronic_permittivity": 6.82, "refractive_index_at_589_nm": 3.18, "refractive_index_at_589_nm_by_polarisation": {"across c": 2.98, "along c": 3.55}, "birefringence_at_long_wavelengths": 0.322, "birefringence_at_589_nm": 0.61, "abbe_number": null, "onset_of_direct_absorption_at_1_per_μm_eV": 1.51, "onset_above_band_gap_eV": 0.06, "onset_of_direct_absorption_at_10_per_μm_eV": 2.16, "direct_absorption_at_589_nm_per_μm": 4.3, "efficiency_of_an_ideal_solar_cell_0.5_μm_thick_by_direct_absorption_percent": 28.5}, "ground_state": {"method": "r²SCAN+U", "program": "dft", "energy_above_hull_meV_per_atom": 30, "magnetic_order": "antiferromagnetic"}, "notes_on_the_results": {"notes": ["The shift to HSE06's gap, of 1.06 eV, is probably set by d or f levels. It would then be false for the other transitions, and this spectrum far from the real one.", "Every transition is moved up by 1.06 eV, which makes the least direct gap 1.50 eV, as in HSE06. The band gap in HSE06 is 1.45 eV, and without phonons nothing is absorbed between the two.", "The transition across r²SCAN+U's least direct gap is forbidden or nearly so: its Kane energy 2|p|²/m is under 0.01 eV. No transition at that point up to 3.0 eV higher has a mean Kane energy of 1 eV.", "Some polarisation reaches 1 per μm at 1.50 eV, and at 1.66 eV all of them do, a spread of 0.16 eV. By axis, it is first reached at 1.50 eV across c and 1.64 eV along c.", "Up to 8 eV, the mean ε₂, smoothed by 0.1 eV, has 6 peaks, of which the lowest in energy and the most prominent are 1.8 at 1.7 eV, 9.9 at 3.0 eV, 5.6 at 4.2 eV and 5.5 at 6.2 eV.", "Light of 589 nm lies above the direct gap, so the index there is the real part of a complex one, which we haven't tested and which can change fast with the wavelength. The mean index rises by 0.5786 from 656 to 486 nm, for an Abbe number of 3.8, which doesn't count, since the crystal absorbs at or near those wavelengths.", "Sunlight (AM1.5G) offers 30.9 mA/cm² above the band gap of 1.45 eV, of which a film 500 nm thick on a mirror, with no reflection at its front, absorbs 27.0. With only the radiative loss of a perfect absorber with that gap, a film's efficiency would be 28.5%. That is as uncertain as the absorption near the edge.", "The shift exceeds the gap that it corrects, so the strength of the absorption near the edge is uncertain. Where that absorption is strong, the index is uncertain too, even at long wavelengths. In a magnet one shift for all transitions is crude, and those within an ion's own shell, which colour many such crystals, are missing. If p, d or f levels of Os form a band edge, spin–orbit coupling mixes them, which can brighten a weak or forbidden transition, though not one that parity forbids, and can shrink the spread between polarisations.", "The order of its spins splits polarisations that the given structure makes alike, so the spread of the onsets is unsure, and the birefringence may owe something to that order.", "HSE06 can hold up moments and open a false gap in a compound of a 4d or 5d metal that is really a metal, as many ruthenates and molybdates are.", "If this gap lies between the filled and the empty d levels of Co, HSE06 may overstate it, since in pyrite it sets such levels over 1 eV farther apart than GW does (Zhang and Jiang, 2021, Front. Chem. 9, 747972). The onsets would then be too high, and the index too low.", "The remaining notes are on the crystal's structure and ground state.", "The crystal has moments on Os, which has no U, and in our tests on such compounds the gap in r²SCAN+U was typically a third of HSE06's."]}, "run_times": {"this_property": ["HSE06 single point with band energies (18 atoms, 36 k-points, bands at 7 k-points, spin-polarised): 97 s on 16 vCPUs (AMD EPYC).", "r²SCAN+U single point with independent-particle optics (18 atoms, 256 k-points, 159 bands, k·p interpolation between the k-points, spin-polarised): 77 s on 16 vCPUs (AMD EPYC).", "r²SCAN+U single point with independent-particle optics (18 atoms, 256 k-points, 1 k-point for the optics, 51 empty bands, spin-polarised): 88 s on 16 vCPUs (Intel Xeon).", "Together these used 70 vCPU-minutes."]}}